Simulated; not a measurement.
{"formula": "Eu3SbO7", "space_group": "Cmcm", "property": "magnetic ordering temperature, exchange couplings and magnons", "method": {"name": "r²SCAN+U (U = 5.4 eV on Eu) linear response, with a classical Monte Carlo", "program": "The DFT code and UppASD 6.0.2", "known_error": "Our tests had too few crystals with such spins to give its error."}, "notes": ["These values belong to the calculated collinear order, which may well not be the real one, and another order would have others.", "The spins are turned slightly, with all the electrons free to relax, and the energy is mapped on E = −Σ J e·e over pairs of unit vectors, so a positive J favours parallel spins.", "The response is on a k-mesh of 64 points, with 232 empty bands and a smearing of 0.05 eV.", "The Curie–Weiss temperature is much rougher than an ordering temperature, and can have the wrong sign where couplings compete.", "With the same couplings, quantum spins S would have mean-field and Curie–Weiss temperatures (S + 1)/S times as large as these classical ones.", "The model leaves out the spins' dipolar energy, which matters where they order at a few kelvin.", "With a U the couplings and magnons may still be too strong. Classical spins order too low, which can hide that in the temperature.", "An element's sites are numbered as they come in the structure.", "The values leave out spin–orbit coupling.", "The remaining notes are on the crystal's structure and ground state.", "r²SCAN puts Eu's filled 4f levels too high, which narrows the gap of a compound of divalent Eu or closes it, and its volume can be 5% too small. It also binds trivalent Eu too weakly, by about 0.6 eV for each Eu atom beyond its usual error, in our test against measurement.", "Beside the open 4f shell of trivalent Ce, Eu or Yb, the gap in r²SCAN usually opens at the 4f levels, and was 4 to 8 times too narrow in our tests on five oxides.", "r²SCAN can choose the wrong magnetic order, or give one to a crystal that really has none."], "caution": "Some of these results are doubtful; see the notes after them.", "structure": {"cell": {"a": 7.468, "b": 10.716, "c": 7.624}, "sites": [["Eu", "4a", 0, 0, 0], ["Eu", "8g", 0.236, 0.2654, 0.25], ["Sb", "4b", 0, 0.5, 0], ["O", "4c", 0, 0.1362, 0.25], ["O", "4c", 0, 0.438, 0.25], ["O", "4c", 0, 0.8717, 0.25], ["O", "16h", 0.1947, 0.3768, 0.528]], "relaxed_in": "r²SCAN", "starting_structure": "a calculated one from the Materials Project"}, "values": {"curie_temperature_K": null}, "ground_state": {"method": "r²SCAN", "program": "dft", "energy_above_hull_meV_per_atom": 0, "magnetic_order": "ferromagnetic"}, "notes_on_the_results": {"notes": ["None of the figures below is given as a value, since its Eu has the moment of the trivalent ion, whose real orbital moment cancels its spin, so that the real crystal may lack the model's spins on Eu.", "In this calculation it is an insulator. Its spins are Eu1 6.00 and Eu2 6.00 μB, with what they induce around them.", "The chief couplings in meV, each with the first atom's number of such neighbours: Eu2–Eu2 +0.65 (1 at 3.52 Å), −0.24 (2 at 3.83 Å), −0.33 (1 at 3.94 Å); Eu1–Eu2 +0.24 (4 at 3.72 Å), +0.01 (4 at 3.85 Å); Eu1–Eu1 +0.12 (2 at 3.81 Å), −0.04 (2 at 7.47 Å).", "All of one atom's couplings add up to: Eu1 +1.28, Eu2 +0.33 meV. The model fades them out between 7 and 14 Å, and each sum is of the faded ones, though the chief couplings are given whole.", "Cooled in UppASD, the model ends in a spiral with a period of about 2.2 Å, 0.26 meV per spin below this order. That gain is 44.8% of the cooled state's energy. In that state the Eu2–Eu2 pairs at 3.83 Å that are parallel in this order have a mean cosine of −0.87, and the Eu2–Eu2 pairs at 3.94 Å that are parallel in this order have a mean cosine of +0.27.", "In a classical Monte Carlo (UppASD) the cooled state orders at 1.7 K, against 4.6 K in mean field. That state isn't the collinear order that was calculated. Couplings from small turns may not hold so far from the calculated order, so they suggest only that turning some spins would lower it. The Curie–Weiss temperature is +2.5 K for these classical spins.", "In our tests this response put near neighbours' couplings up to about 4 meV too far in favour of the order that it started from. With couplings as weak as these, that can decide whether the order is stable, and raise its temperature and its magnons' energies and speeds.", "The remaining notes are on the crystal's structure and ground state.", "Its Eu has a moment of about 6 μB, which marks it as trivalent, or nearly so. The real trivalent ion has no moment in its ground state, since its orbital moment, which is left out here, cancels its spin. r²SCAN also puts its one empty majority-spin 4f level at or just above the Fermi level, which closes any real gap or makes it far too narrow."]}, "run_times": {"this_property": ["r²SCAN+U single point (22 atoms, 48 k-points, spin-polarised, light settings): 19 s on 4 vCPUs (AMD EPYC).", "r²SCAN+U single point with exchange couplings (22 atoms, 64 k-points, spin-polarised): 7.8 min on 16 vCPUs (AMD EPYC).", "UppASD, classical Heisenberg Monte Carlo temperature scan with the model's ground state (6 spins and 722 couplings per cell, supercells of some thousands of spins): 33 s on 16 vCPUs (AMD EPYC).", "Together these used 2.2 vCPU-hours."]}}